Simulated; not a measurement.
{"formula": "Ba7SbS5", "space_group": "Cmcm", "property": "Bader charges", "method": {"name": "r²SCAN+rVV10, with Bader's analysis of the density", "program": "our DFT code", "known_error": "In our tests on over 100 crystals, our DFT code's and VASP's mean charges of an element differed by 0.01 e in the median, and by about 0.3 e at most, in perchlorates, where our DFT code's match a calculation with all the electrons."}, "notes": ["Sites are numbered by element in the order of the structure's list, and are given only where an element's atoms differ by 0.05 e or more.", "A Bader charge is not an oxidation state: in a salt it's usually smaller, and in an alloy it also counts how the atoms share the space.", "Our own script averages the atoms' charges, and gives any maximum of the density on a bond between two like atoms of a non-metal or metalloid to those atoms.", "Electrons between the atoms, as in an electride, count as an atom's unless the density has a maximum there.", "The values leave out spin–orbit coupling.", "The remaining notes are on the crystal's structure and ground state.", "r²SCAN+rVV10 can give a metal moments that are too large, or that the real one lacks, and can choose the wrong order."], "caution": "The crystal's structure or ground state is in some doubt; see the notes after the results.", "structure": {"cell": {"a": 4.623, "b": 14.902, "c": 26.833}, "sites": [["Ba", "4c", 0, 0.4671, 0.25], ["Ba", "8f", 0, 0.0913, 0.608], ["Ba", "8f", 0, 0.1785, 0.1749], ["Ba", "8f", 0, 0.3644, 0.5346], ["Sb", "4c", 0, 0.7948, 0.25], ["S", "4a", 0, 0, 0], ["S", "8f", 0, 0.2724, 0.0719], ["S", "8f", 0, 0.4577, 0.64]], "relaxed_in": "r²SCAN+rVV10", "starting_structure": "a calculated one from the Alexandria database"}, "values": {"mean_charges_e": {"Ba": 1.35, "Sb": -1.9, "S": -1.48}, "charges_of_unlike_sites_e": {"Ba1": 1.12, "Ba2": 1.43, "Ba3": 1.27, "Ba4": 1.45}, "mean_basin_volumes_Å3": {"Ba": 30.2, "Sb": 59.3, "S": 37.6}, "electrons_outside_the_atoms_per_formula_unit": 0.14}, "ground_state": {"method": "r²SCAN+rVV10", "program": "our DFT code", "energy_above_hull_meV_per_atom": 27, "magnetic_order": "ferromagnetic", "kind_of_order_is_decided_in_this_method": false}, "notes_on_the_results": {"notes": ["The density has maxima away from the nuclei, whose 0.14 electrons per formula unit belong to no atom.", "The remaining notes are on the crystal's structure and ground state.", "The magnetic order is undecided, since a rougher run with opposed spins, which are slight within the atomic spheres, ended near or below parallel spins and wasn't followed up.", "The ground state's bands, in r²SCAN+rVV10, touch or overlap only slightly, and that functional can close a real gap."]}, "run_times": {"this_property": ["Our DFT code, r²SCAN+rVV10 single point with Bader charges (26 atoms, 96 k-points, spin-polarised): 3.0 min on 16 vCPUs (Intel Xeon)."]}}